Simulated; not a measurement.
{"formula": "PdPb2", "space_group": "I4/mcm", "property": "sound speeds, the Debye temperature, and rough estimates of the thermal conductivity", "method": {"name": "Christoffel's equation for sound, starting from the crystal as relaxed in r²SCAN+D4", "program": "dft", "run_in": "r²SCAN+D4", "by_quantity": ["Debye temperature, longitudinal speed of sound, transverse speed of sound: r²SCAN+D4, from the elastic constants"], "in_general": "The elastic constants, from strained cells in the ground state's own method, give the speeds and the Debye temperature. Cahill's model gives the conductivity of a glass, and Slack's formula a rough one for the crystal, with no scattering calculated and the anharmonicity guessed from Poisson's ratio. In our test on 51 measured crystals, with r²SCAN's elastic constants, Slack's was typically off by a factor of 2.6, either way. The ground state's own program gives the stresses. Our own scripts fit the elastic constants to them, and apply the published formulas."}, "values": {"longitudinal_sound_speed_of_a_polycrystal_in_km/s": 2.92, "shear_sound_speed_of_a_polycrystal_in_km/s": 1.29, "Debye_mean_of_the_sound_speeds_in_km/s": 1.45, "highest_sound_speed_in_any_direction_in_km/s": 3.09, "lowest_sound_speed_in_any_direction_in_km/s": 1.06, "acoustic_impedance_of_a_polycrystal_in_MRayl": 36.0, "Debye_temperature_from_the_elastic_constants_in_K": 151, "least_lattice_thermal_conductivity_at_300_K_by_Cahill's_model_in_W/(m_K)": 0.37, "lattice_thermal_conductivity_at_300_K_by_Slack's_formula_in_W/(m_K)": null}, "structure": {"cell": {"a": 6.902, "c": 5.88}, "sites": [["Pd", "4a", 0, 0, 0.25], ["Pb", "8h", 0.1633, 0.6633, 0]], "relaxed_in": "r²SCAN+D4", "starting_structure": "a measured one from the Crystallography Open Database"}, "notes_on_the_results": {"notes": ["Sound, from the elastic constants by the DFT code's r²SCAN+D4: in a polycrystal 2.92 km/s lengthwise and 1.29 in shear, from a bulk modulus of 77.7 GPa, a shear modulus of 20.6 GPa and a density of 12.35 g/cm³. Its acoustic impedance is 36.0 MRayl.", "The three waves' speeds in km/s are 3.09, 1.39 and 1.06 along a; 2.99, 1.06 and 1.06 along c. Over all directions they range from 1.06 to 3.09.", "Debye temperature: 151 K, from a mean speed of 1.45 km/s, which is over the single crystal's directions and weights the slowest waves most.", "Cahill's model gives 0.37 W/(m K) at 300 K for the conductivity that its lattice would have as a glass, which is roughly the least that it could have.", "In r²SCAN+D4 it is a metal, whose electrons carry and scatter heat, so Slack's estimate is left out.", "A scan of these strained cells with the program dftd4 found no sharp step in D4."]}, "run_times": {"this_calculation": ["r²SCAN+D4 relaxation in a fixed cell for the elastic constants, 5 runs (6 atoms, 12×12×12 k-mesh): from 30 s (3 steps) to 2.0 min (5 steps) on 16 vCPUs (AMD EPYC), summing to 4.6 min.", "dftd4, D4 dispersion coefficients under strain (6 atoms): 1 s on 4 vCPUs (Intel Xeon).", "Together these used 74 vCPU-minutes."]}}